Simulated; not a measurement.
{"formula": "V6FeSn", "space_group": "Pm-3", "property": "Mössbauer parameters", "of": {"nucleus": "119Sn"}, "method": {"name": "r²SCAN", "program": "dft", "known_error": "In our tests its isomer shifts missed 27 measured ones by 0.12 mm/s on average, and its splittings were typically a quarter off, and too large for tin(II)."}, "notes": ["The parameters are for atoms at rest. Velocities are for the γ ray of 23.87 keV. The splitting has the sign of eQVzz, for the excited level's tabulated quadrupole moment Q of −132 mb (Stone, IAEA, INDC(NDS)-0833, 2021).", "The hyperfine field rests on the calculated magnetic order, leaves out its orbital and dipolar parts, and isn't given as a value. At Sb in Pd₂MnSb it was 15% too large (Phys. Rev. C 13, OSTI 7362589).", "The isomer shift is against CaSnO₃ or SnO₂, from the density at the nucleus by a straight line that is fitted to the measured shifts of 27 sites. How well it ranks similar crystals hasn't been tested.", "Spin–orbit coupling is left out, which can move the gradients at and beside Sn. In our tests it moved some heavy elements' by next to nothing, and Bi's in Bi₂Se₃ by over half.", "The gradients are those of the magnetic state, whose order, uneven filling of the orbitals or slight distortion can give a site a gradient or an asymmetry that the structure's symmetry forbids.", "Where the asymmetry is near 1, the signs and Vzz's axis say little.", "The remaining notes are on the crystal's structure and ground state.", "r²SCAN puts the magnetic metals Cr, Fe and Co too low in energy beside many of their compounds, so one that has been made can seem unstable, most of all where that element is among its competing phases.", "r²SCAN can give a metal moments that are too large, or that the real one lacks, and can choose the wrong order."], "caution": "The crystal's structure or ground state is in some doubt; see the notes after the results.", "structure": {"cell": {"a": 4.809}, "sites": [["V", "6f", 0.2344, 0, 0.5], ["Fe", "1a", 0, 0, 0], ["Sn", "1b", 0.5, 0.5, 0.5]], "relaxed_in": "r²SCAN", "starting_structure": "a guess, made by putting other elements into a structure that a learned potential had relaxed, and scaling its cell"}, "values": {"sites": {"Sn": {"isomer_shift_mm_per_s": 1.51, "quadrupole_splitting_mm_per_s": -0.11, "Vzz_1e21_V_per_m2": 1.22, "asymmetry": 0.89, "Vzz_axis": "along ⟨100⟩", "contact_hyperfine_field_T": null}}}, "ground_state": {"method": "r²SCAN", "program": "dft", "energy_above_hull_meV_per_atom": 86, "magnetic_order": "antiferromagnetic"}, "notes_on_the_results": {"notes": ["At Sn the calculation gives a contact hyperfine field of zero.", "By Löwdin's projections, Sn's valence shell holds 1.32 s and 3.37 p electrons, of which the p orbital along the axis of Vzz holds 1.12 electrons, and the two across it 1.13 each on average. These counts move charge from anions to cations, so they compare only between sites with like neighbours, and to about 0.03 electron. In our tests an imbalance of under 0.2 electron followed the gradient poorly. In a few test crystals an s electron was worth about +3.6 mm/s of shift, and a p electron −0.4.", "The structure's symmetry would allow no gradient at Sn, but the magnetic order, or a distortion too slight to be shown, breaks that symmetry.", "The remaining notes are on the crystal's structure and ground state.", "In its magnetic order, a distortion strains the crystal by up to 0.7%, which is averaged out in the structure that is given."]}, "run_times": {"this_property": ["r²SCAN single point with electric field gradients, 2 runs (16 atoms, spin-polarised): 49 s (384 k-points) and 63 s (900 k-points) on 16 vCPUs (AMD EPYC).", "r²SCAN single point (16 atoms, 432 k-points, spin-polarised): 73 s on 16 vCPUs (AMD EPYC).", "Together these used 49 vCPU-minutes."]}}